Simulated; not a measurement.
{"formula": "Li5NbO5", "space_group": "C2/m", "property": "a calculation that gave no result", "of": {"calculation": "band gap's change with temperature"}, "method": {"name": "the non-adiabatic theory of Allen, Heine and Cardona, with r²SCAN's electrons and harmonic phonons from displaced atoms in a supercell", "program": "VASP 6.6.1, and our DFT code for the ground state and the response to a field"}, "notes": ["The remaining notes are on the crystal's structure and ground state.", "In a wide-gap oxide of Ti, V, Nb, Ta, Mo or W, the gap in r²SCAN is typically 0 to 15% below the measured edge of absorption, by our tests."], "caution": "The crystal's structure or ground state is in some doubt; see the notes after the results.", "structure": {"cell": {"a": 9.673, "b": 4.01, "c": 5.788, "beta": 108.77}, "sites": [["Li", "2a", 0, 0, 0], ["Li", "4i", 0.2875, 0, 0.1555], ["Li", "4i", 0.3091, 0, 0.6384], ["Nb", "2c", 0, 0, 0.5], ["O", "2d", 0, 0.5, 0.5], ["O", "4i", 0.1462, 0, 0.3263], ["O", "4i", 0.1576, 0, 0.8179]], "relaxed_in": "r²SCAN", "starting_structure": "a calculated one from the Materials Project"}, "ground_state": {"method": "r²SCAN", "program": "our DFT code", "energy_above_hull_meV_per_atom": 10, "magnetic_order": "none"}, "notes_on_the_results": {"notes": ["In r²SCAN it has an imaginary phonon, of 2i meV, away from Γ, so there are no harmonic vibrations to average over. So soft a mode depends on the functional and the meshes, and needn't mean that the crystal distorts. That phonon's wave vector is (1, 0, 0), in the reciprocal axes of the cell that is given.", "The remaining notes are on the crystal's structure and ground state.", "Learned potentials relaxed some other structures of this formula and put them higher, and DFT didn't calculate them, so one may still be lower."]}, "run_times": {"this_calculation": ["Our DFT code, r²SCAN single point (11 atoms, 100 k-points): 5 s on 4 vCPUs (Intel Xeon).", "Our DFT code, r²SCAN DFPT permittivity and Born charges with their ground state (11 atoms, 100 k-points, further k-points of its own for the field's response): 11 s on 16 vCPUs (AMD EPYC).", "The learned potential PET-OMAD, relaxation, and quasi-harmonic phonons in supercells (11-atom unit cell): 1.9 min on 4 vCPUs (AMD EPYC).", "The learned potential PET-MAD, relaxation, and quasi-harmonic phonons in supercells (11-atom unit cell): 2.6 min on 4 vCPUs (AMD EPYC)."]}}